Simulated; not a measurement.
{"formula": "K4LiPu3O12", "space_group": "Im-3m", "property": "band gap", "method": {"name": "HSE06, without phonons or spin–orbit coupling", "program": "dft", "known_error": "We have no test on such magnets, and in our tests on four magnetic dioxides of actinides HSE06 missed the measured gap by 0.3 eV on average."}, "notes": ["Whether the gap is direct is left open, since the calculated cell is nearly 4 copies of a smaller one, whose bands it folds together.", "HSE06 with spin–orbit coupling isn't set up here for magnets.", "Spin–orbit coupling, which is left out, splits a partly filled f shell, and may change this gap markedly.", "The remaining notes are on the crystal's structure and ground state.", "A partly filled 5f shell has several states in r²SCAN, and a calculation can end in one that is up to 0.1 eV per atom above the lowest, with another gap and another ranking of the magnetic orders.", "r²SCAN puts the filled 5f levels of plutonium too high and the empty ones too low, so the real gap may be much wider than r²SCAN's, as it was by 1.5 to 2 eV in our tests of three dioxides.", "The ground state's two gaps alone don't show whether spin–orbit coupling has inverted the bands.", "r²SCAN can choose the wrong magnetic order, or give one to a crystal that really has none."], "caution": "The crystal's structure or ground state is in some doubt; see the notes after the results.", "values": {"band_gap_eV": 2.27, "gap_type": null, "least_direct_gap_eV": null, "band_gap_with_spin_orbit_eV": null}, "structure": {"cell": {"a": 8.461}, "sites": [["K", "8c", 0.25, 0.25, 0.25], ["Li", "2a", 0, 0, 0], ["Pu", "6b", 0, 0.5, 0.5], ["O", "12d", 0.25, 0, 0.5], ["O", "12e", 0.2792, 0, 0]], "relaxed_in": "r²SCAN", "starting_structure": "a calculated one from the Alexandria database"}, "ground_state": {"method": "r²SCAN", "program": "dft", "energy_above_hull_meV_per_atom": 0, "band_gap_eV": 0.27, "band_gap_with_spin_orbit_eV": 0.16, "magnetic_order": "ferrimagnetic", "kind_of_order_is_decided_in_this_method": false}, "notes_on_the_results": {"notes": ["The remaining notes are on the crystal's structure and ground state.", "The ground state's moments on plutonium are the spins alone, without the orbital moments that spin–orbit coupling brings. The real moments on plutonium, and their order, may be quite different, or they may vanish.", "The magnetic order is undecided, since the lowest states are too close to rank with confidence.", "The gap depends on the order: in r²SCAN and on the same k-points, another state, with opposed spins and no net moment, has a gap that is 0.23 eV wider.", "In its magnetic order, a distortion shifts atoms by up to 0.06 Å, which is averaged out in the structure that is given."]}, "run_times": {"this_property": ["HSE06 single point with band energies, 3 runs (20 atoms, 3×3×3 k-mesh, spin-polarised): from 3.5 min (bands at 1 k-point) to 4.4 min (bands at 5 k-points) on 16 vCPUs (Intel Xeon), summing to 12 min.", "PBEsol+U single point, 2 runs (20 atoms, 2×2×2 k-mesh, spin-polarised): 7 s each on 4 vCPUs (AMD EPYC).", "PBEsol+U search for the lowest filling of the orbitals (20 atoms, 2×2×2 k-mesh, spin-polarised, light settings): 42 s on 4 vCPUs (AMD EPYC).", "Together these used 3.2 vCPU-hours."]}}